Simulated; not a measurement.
{"formula": "CdSb", "space_group": "Pbca", "property": "relaxed structure and ground state", "method": {"name": "optB86b-vdW", "program": "VASP 6.6.1", "in_general": "The crystal is relaxed with density functional theory in VASP, a plane-wave PAW code, using optB86b-vdW, a nonlocal van der Waals functional, with spin. DFT starts from a learned potential's guess (PET-MAD or PET-OMat) where that lies near the starting structure, and from the starting structure too where the guess goes far. A few collinear magnetic orders are tried wherever a moment survives, and the relaxation keeps the starting symmetry unless such an order lowers it. All this is at 0 K, for perfectly ordered crystals, without zero-point energy, spin–orbit coupling or a Hubbard U. VASP gives the energies, forces and stresses, and our own optimiser moves the atoms and the cell, with the stress corrected for the finite cutoff."}, "structure": {"cell": {"a": 6.53, "b": 8.324, "c": 8.599}, "sites": [["Cd", "8c", 0.0476, 0.1215, 0.1335], ["Sb", "8c", 0.1401, 0.5745, 0.8957]], "relaxed_in": "optB86b-vdW", "starting_structure": "a measured one from the Crystallography Open Database", "before_relaxation": {"space_group": "Pbca", "cell": {"a": 6.471, "b": 8.253, "c": 8.526}, "sites": [["Cd", "8c", 0.044, 0.119, 0.128], ["Sb", "8c", 0.136, 0.572, 0.892]]}}, "values": {"volume_Å3_per_atom": 29.21, "density_g_per_cm3": 6.66, "formation_energy_eV_per_atom": -0.019, "band_gap_eV": 0.0, "magnetic_order": "none"}, "measured": ["Measured at an unlisted temperature: a = 6.471 Å, b = 8.253 Å and c = 8.526 Å (Wyckoff, Crystal Structures, volume 1, 1963; COD 9008881). The relaxed volume is 2.6% larger. In the measured cell, the relaxed fractional coordinates put every atom within 0.06 Å of its measured place."], "notes_on_the_results": {"notes": ["Relaxed CdSb: space group Pbca, 16 atoms in the primitive cell, 29.21 Å³ per atom, 6.66 g/cm³", "Neighbours: Cd has 4 Sb at 2.82 to 3.13 Å and 1 Cd at 3.12 Å. Sb has 4 Cd at 2.82 to 3.13 Å and 1 Sb at 2.85 Å.", "Formation energy: −0.019 eV per atom, from hcp Cd (space group P6_3/mmc) and rhombohedral Sb (space group R-3m).", "Magnetism: no moments survive from a start with parallel spins.", "Band gap (optB86b-vdW): none, or under 0.05 eV, as the valence and conduction bands touch or nearly do. They are at most 0.01 eV apart, and the search goes no further. The density of states at the Fermi level, averaged over about 0.1 eV, is under 0.02 per eV per atom."]}, "run_times": {"this_calculation": ["VASP, optB86b-vdW single point, 3 runs (16 atoms): from 84 s (3×3×3 k-mesh, spin-polarised, light settings) to 3.6 min (54 k-points) on 32 vCPUs, summing to 7.8 min.", "The learned potential PET-OMat, finite-difference Hessian to precondition DFT's relaxation (16 atoms): 16 s on 4 vCPUs (AMD EPYC).", "VASP, optB86b-vdW relaxation (16 atoms, 54 k-points, 3 steps): 5.2 min on 32 vCPUs (AMD EPYC).", "VASP, optB86b-vdW single point with band energies (16 atoms, 54 k-points, bands at 315 k-points): 40 min on 32 vCPUs (AMD EPYC).", "Together these used 28 vCPU-hours."]}}